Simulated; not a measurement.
{"formula": "C10H10N2S6Zn", "space_group": "C2/c", "property": "Bader charges", "method": {"name": "r²SCAN+rVV10, with Bader's analysis of the density", "program": "our DFT code", "known_error": "In our tests on over 100 crystals, our DFT code's and VASP's mean charges of an element differed by 0.01 e in the median, and by about 0.3 e at most, in perchlorates, where our DFT code's match a calculation with all the electrons."}, "notes": ["Sites are numbered by element in the order of the structure's list, and are given only where an element's atoms differ by 0.05 e or more.", "A Bader charge is not an oxidation state: in a salt it's usually smaller, and in an alloy it also counts how the atoms share the space.", "Our own script averages the atoms' charges, and gives any maximum of the density on a bond between two like atoms of a non-metal or metalloid to those atoms.", "The remaining notes are on the crystal's structure and ground state.", "In a crystal of molecules, the gap in r²SCAN+rVV10 was typically 35 to 45% narrower than by G₀W₀ in our tests."], "values": {"mean_charges_e": {"N": -1.36, "H": 0.09, "Zn": 1.06, "C": 0.19, "S": -0.2}, "charges_of_unlike_sites_e": {"C1": -0.03, "C2": -0.01, "C3": 0.52, "C4": 0.51, "C5": -0.01, "S1": -0.06, "S2": -0.06, "S3": -0.48}, "mean_basin_volumes_Å3": {"N": 13.9, "H": 6.5, "Zn": 12.7, "C": 11.1, "S": 27.9}}, "structure": {"cell": {"a": 13.258, "b": 8.854, "c": 14.413, "beta": 112.42}, "sites": [["N", "8f", 0.0204, 0.0766, 0.3672], ["H", "8f", 0.0563, 0.3547, 0.5836], ["H", "8f", 0.1248, 0.3258, 0.0598], ["H", "8f", 0.1416, 0.1428, 0.1941], ["H", "8f", 0.1827, 0.0216, 0.4393], ["H", "8f", 0.2128, 0.1973, 0.5829], ["Zn", "4e", 0, 0.9321, 0.25], ["C", "8f", 0.0464, 0.2776, 0.5223], ["C", "8f", 0.0541, 0.2614, 0.0563], ["C", "8f", 0.064, 0.1592, 0.132], ["C", "8f", 0.1175, 0.0922, 0.4432], ["C", "8f", 0.1335, 0.1907, 0.5221], ["S", "8f", 0.0841, 0.4581, 0.2666], ["S", "8f", 0.1554, 0.3719, 0.8667], ["S", "8f", 0.1632, 0.1862, 0.784]], "relaxed_in": "r²SCAN+rVV10", "starting_structure": "a measured one from the Crystallography Open Database"}, "ground_state": {"method": "r²SCAN+rVV10", "program": "our DFT code", "energy_above_hull_meV_per_atom": 187, "magnetic_order": "none"}, "notes_on_the_results": {"notes": ["The remaining notes are on the crystal's structure and ground state.", "Its volume ends 5% smaller than in the measured structure from which it began. The calculation leaves out thermal and zero-point expansion."]}, "run_times": {"this_property": ["Our DFT code, r²SCAN+rVV10 single point with Bader charges (58 atoms, 63 k-points): 48 s on 16 vCPUs (Intel Xeon)."]}}